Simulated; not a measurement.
{"series": "Mn in place of Si at the interfaces of WSi2 (C11b)", "what_changes": "the other material or the faces that meet", "about": "These values are gathered from the members' own records, and the series may have further members that aren't given here. A pair of members is compared in the methods that have both. The methods disagree on it if two put it in opposite orders, each by more than any stated margin, and it's otherwise too close to tell if one is within that margin. Signs are counted likewise. A percentage is null where the mean size is within the margin. Agreement between methods doesn't show that they're right.", "quantities": [{"quantity": "segregation energy, in eV: the guest's lowest form at the interface less its lowest in the bulk, so negative where it's bound", "methods_and_checks": ["r²SCAN relaxations, from a learned potential's search, with the other methods as single points on those structures, scaled to their own lattices. They're at 0 K, with one guest in a small periodic cell. A guest is kept to its named sort of site, in the bulk too, though it may prefer another. In our tests on 6 cases at interfaces, twice the area moved the lowest segregation energy by 0.04 eV on average (8% of the mean size, and at most 0.11 eV), and the change in the work of separation by 0.07 eV on average (8% of the mean size, and at most 0.18 eV). Harder searches on other potentials found a form over 0.05 eV lower, in the bulk or at the interface, in none of 20 random cases, and on the faces in 4 of 20. None of those tests had a compound wire or SiO2. The perfect crystal's energy, from which a segregation energy counts, is corrected to a cell of 432 sites, by a method's own change there, or else by that of r²SCAN (or RPBE, for RPBE+D4). In MoSi2 and WSi2 a defect's energy can converge slowly with the cell's size. So a weak binding's sign may differ at a lower coverage. Too few measurements could be compared to pass or fail our segregation energies at interfaces. Against the only one, a loosely measured enthalpy at Al's interface with Al₂O₃, r²SCAN bound the guest too weakly, by 57% of the measured size."], "members": [{"member": "coincidence interface of tetragonal WSi2(110) with Si-terminated 3C-SiC(111)", "r²SCAN": -0.93, "PBEsol": -1.29, "RPBE": -1.03}, {"member": "coincidence interface of tetragonal WSi2(110) with Ti-terminated TiN(111)", "r²SCAN": -0.34, "PBEsol": -0.56, "RPBE": -0.44}], "agreement": {"margin": 0.05, "PBEsol against r²SCAN": {"on_each_member's_sign": {"agree": 2, "disagree": 0}, "on_each_pair's_order": {"agree": 1, "disagree": 0}, "mean_difference": -0.29, "mean_absolute_difference_as_percent_of_the_mean_size": 45.7, "mean_absolute_difference_in_changes_between_members_as_percent_of_their_mean_size": 23.7}, "RPBE against r²SCAN": {"on_each_member's_sign": {"agree": 2, "disagree": 0}, "on_each_pair's_order": {"agree": 1, "disagree": 0}, "mean_difference": -0.1, "mean_absolute_difference_as_percent_of_the_mean_size": 15.7, "mean_absolute_difference_in_changes_between_members_as_percent_of_their_mean_size": 0.0}}}, {"quantity": "change in the ideal work of separation, in eV for each guest, when the interface is parted into two free faces, with the guest on the face of the wire", "methods_and_checks": ["r²SCAN relaxations, from a learned potential's search, with the other methods as single points on those structures, scaled to their own lattices. They're at 0 K, with one guest in a small periodic cell. A guest is kept to its named sort of site, in the bulk too, though it may prefer another. In our tests on 6 cases at interfaces, twice the area moved the lowest segregation energy by 0.04 eV on average (8% of the mean size, and at most 0.11 eV), and the change in the work of separation by 0.07 eV on average (8% of the mean size, and at most 0.18 eV). Harder searches on other potentials found a form over 0.05 eV lower, in the bulk or at the interface, in none of 20 random cases, and on the faces in 4 of 20. None of those tests had a compound wire or SiO2. This sort missed its lab check, of the sign of a guest's effect on adhesion. With the guest in the lowest form that counted on either face, r²SCAN (in some cases r²SCAN+rVV10) had the right sign in 12 of 13 cases where it lowers a measured adhesion, and in 6 of 11 where it raises one (3 of 11 before we found values on oxides' faces unsound, and stopped counting them). With the guest kept on the wire's face those were 9 of 13 and 9 of 11. Most of the measurements are loose, and a bare face can be far more reactive than a real one."], "members": [{"member": "coincidence interface of tetragonal WSi2(110) with Si-terminated 3C-SiC(111)", "r²SCAN": -0.47, "PBEsol": -0.2, "RPBE": -0.42}, {"member": "coincidence interface of tetragonal WSi2(110) with Ti-terminated TiN(111)", "r²SCAN": -1.08, "PBEsol": -0.95, "RPBE": -1.03}], "agreement": {"margin": 0.05, "PBEsol against r²SCAN": {"on_each_member's_sign": {"agree": 2, "disagree": 0}, "on_each_pair's_order": {"agree": 1, "disagree": 0}, "mean_difference": 0.2, "mean_absolute_difference_as_percent_of_the_mean_size": 25.8, "mean_absolute_difference_in_changes_between_members_as_percent_of_their_mean_size": 23.0}, "RPBE against r²SCAN": {"on_each_member's_sign": {"agree": 2, "disagree": 0}, "on_each_pair's_order": {"agree": 1, "disagree": 0}, "mean_difference": 0.05, "mean_absolute_difference_as_percent_of_the_mean_size": 6.5, "mean_absolute_difference_in_changes_between_members_as_percent_of_their_mean_size": 0.0}}}, {"quantity": "change in the ideal work of separation, in eV for each guest, when the interface is parted into two free faces, with the guest on the face of the other material", "methods_and_checks": ["r²SCAN relaxations, from a learned potential's search, with the other methods as single points on those structures, scaled to their own lattices. They're at 0 K, with one guest in a small periodic cell. A guest is kept to its named sort of site, in the bulk too, though it may prefer another. In our tests on 6 cases at interfaces, twice the area moved the lowest segregation energy by 0.04 eV on average (8% of the mean size, and at most 0.11 eV), and the change in the work of separation by 0.07 eV on average (8% of the mean size, and at most 0.18 eV). Harder searches on other potentials found a form over 0.05 eV lower, in the bulk or at the interface, in none of 20 random cases, and on the faces in 4 of 20. None of those tests had a compound wire or SiO2. This sort missed its lab check, of the sign of a guest's effect on adhesion. With the guest in the lowest form that counted on either face, r²SCAN (in some cases r²SCAN+rVV10) had the right sign in 12 of 13 cases where it lowers a measured adhesion, and in 6 of 11 where it raises one (3 of 11 before we found values on oxides' faces unsound, and stopped counting them). With the guest kept on the wire's face those were 9 of 13 and 9 of 11. Most of the measurements are loose, and a bare face can be far more reactive than a real one."], "members": [{"member": "coincidence interface of tetragonal WSi2(110) with Si-terminated 3C-SiC(111)", "r²SCAN": 0.93, "PBEsol": 1.45}, {"member": "coincidence interface of tetragonal WSi2(110) with Ti-terminated TiN(111)", "r²SCAN": 0.98, "PBEsol": 1.66, "RPBE": 1.02}]}]}